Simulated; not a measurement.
{"formula": "La3Zn8", "space_group": "Immm", "property": "magnetic ground state among collinear orders", "method": {"name": "r²SCAN", "program": "dft", "known_error": "On metals with no moment on V to Ni or in an f shell in our tests, it told rightly whether a magnet has a net moment or is an antiferromagnet in 4 of 7, gave moments to 7 of 18 that have no magnetic order, and made weak magnets' moments several times too large. Its competing phases and elements may have used any of our builds. Put on one zero, their energies agreed within 0.13 meV per atom in nine of ten, but about one magnetic run in fifty ended in another state."}, "notes": ["The moments are spins alone, and a site's is that within a sphere whose radius is about 0.4 of its atom's shortest bond.", "A label such as La1 counts that element's sites, in the structure's order.", "The polarisation is averaged over about 0.1 eV."], "caution": "Some of these results are doubtful; see the notes after them.", "values": {"magnetic_order": "ferromagnetic", "kind_of_order_is_decided_in_this_method": false, "net_moment_μB_per_formula_unit": 1.5, "magnetisation_T": 0.073, "site_moments_μB": {"La1": 0.18, "La2": 0.1}, "spin_polarisation_at_fermi_level_percent": 4, "list_of_orders": [{"order": "parallel spins", "energy_meV_per_magnetic_atom": 0}, {"order": "spins opposed in all of the La1–La1 pairs at 13.36 Å", "energy_meV_per_magnetic_atom": 1.1}, {"order": "no moments", "energy_meV_per_magnetic_atom": 10.7}]}, "structure": {"cell": {"a": 4.194, "b": 4.397, "c": 25.897}, "sites": [["La", "2a", 0, 0, 0], ["La", "4j", 0.5, 0, 0.3482], ["Zn", "4i", 0, 0, 0.2508], ["Zn", "4i", 0, 0, 0.45], ["Zn", "4j", 0.5, 0, 0.0988], ["Zn", "4j", 0.5, 0, 0.1966]], "relaxed_in": "r²SCAN", "starting_structure": "a calculated one from the Alexandria database"}, "ground_state": {"method": "r²SCAN", "program": "dft", "energy_above_hull_meV_per_atom": 27}, "notes_on_the_results": {"notes": ["By their coarse meshes of k-points, the list's energies can be several meV off.", "The magnetic order is undecided, since the lowest states are too close to rank with confidence. One of them has opposed spins and no net moment, and the values are for another. DFT often gives a metal weak moments that the real one lacks, so this one's may not be real.", "This is the lowest state found from six collinear starts. The list's distances and energies, per La, are from rougher runs with fewer k-points, on the structure relaxed from parallel spins. With the two compared states relaxed and with the full k-points, the best other state lies 1.4 meV per La higher. Most of the moment lies outside the spheres of the atoms that count as magnetic, so these energies aren't couplings between those atoms' spins."]}}